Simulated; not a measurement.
{"formula": "UBi2", "space_group": "P4/nmm", "property": "Bader charges", "method": {"name": "r²SCAN+rVV10, with Bader's analysis of the density", "program": "our DFT code", "known_error": "In our tests on over 100 crystals, our DFT code's and VASP's mean charges of an element differed by 0.01 e in the median, and by about 0.3 e at most, in perchlorates, where our DFT code's match a calculation with all the electrons."}, "notes": ["Sites are numbered by element in the order of the structure's list, and are given only where an element's atoms differ by 0.05 e or more.", "A Bader charge is not an oxidation state: in a salt it's usually smaller, and in an alloy it also counts how the atoms share the space.", "Our own script averages the atoms' charges, and gives any maximum of the density on a bond between two like atoms of a non-metal or metalloid to those atoms.", "Electrons between the atoms, as in an electride, count as an atom's unless the density has a maximum there.", "The values leave out spin–orbit coupling.", "The remaining notes are on the crystal's structure and ground state.", "A partly filled 5f shell has several states in r²SCAN, and a calculation can end in one that is up to 0.1 eV per atom above the lowest, with another gap and another ranking of the magnetic orders. In our tests, r²SCAN's volumes for metals with moments on uranium ran from 4% too small to 7% too large.", "DFT can miss strong correlation in the 5f bands of uranium, so the real states at the Fermi level may be quite different.", "r²SCAN+rVV10 can give a metal moments that are too large, or that the real one lacks, and can choose the wrong order."], "caution": "The crystal's structure or ground state is in some doubt; see the notes after the results.", "values": {"mean_charges_e": {"U": 1.42, "Bi": -0.71}, "charges_of_unlike_sites_e": {"Bi1": -0.42, "Bi2": -1.01}, "mean_basin_volumes_Å3": {"U": 24.2, "Bi": 33.4}}, "structure": {"origin_choice": 2, "cell": {"a": 4.475, "c": 9.093}, "sites": [["U", "2c", 0.25, 0.25, 0.2848], ["Bi", "2a", 0.75, 0.25, 0], ["Bi", "2c", 0.25, 0.25, 0.6431]], "relaxed_in": "r²SCAN+rVV10", "starting_structure": "a measured one from the Crystallography Open Database"}, "ground_state": {"method": "r²SCAN+rVV10", "program": "our DFT code", "energy_above_hull_meV_per_atom": 0, "magnetic_order": "antiferromagnetic"}, "notes_on_the_results": {"notes": ["The remaining notes are on the crystal's structure and ground state.", "The ground state's moments on uranium are the spins alone, without the orbital moments that spin–orbit coupling brings. The real moments on uranium, and their order, may be quite different, and in many such metals they vanish.", "In its magnetic order, a distortion strains the crystal by up to 1.7% and shifts atoms by up to 0.02 Å, which is averaged out in the structure that is given."]}, "run_times": {"this_property": ["Our DFT code, r²SCAN+rVV10 single point with Bader charges (12 atoms, 252 k-points, spin-polarised): 3.3 min on 16 vCPUs (AMD EPYC)."]}}